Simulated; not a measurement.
{"property": "XPS core-level shifts at a defect", "host": "bulk 2H-MoS₂", "formula": "MoS2", "space_group": "P6_3/mmc", "defect": "Ti on a site of Mo next to a vacancy of S", "symbol": "Ti_Mo–v_S(-2)", "charge": -2, "series": ["Core-level shifts of Ti in bulk 2H-MoS₂", "Core-level shifts of the host's atoms around a guest on a site of Mo next to a vacancy of S in bulk 2H-MoS₂"], "method": "Every value is calculated by DFT, and not measured, in the plane-wave PAW program VASP 6.6.1. The cell has 120 sites, on the measured lattice (Physical Review B 65, 0921051, 2002), with one mean-value k-point, a cutoff of 320 eV and the PAW files Mo_sv, S_GW and Ti_sv. The start is the lowest state of this charge in an earlier search of many sites, shapes and spins, in r²SCAN and HSE06. Its relaxation is in the meta-GGA r²SCAN, as a closed shell. That state's bonds, charges and core levels are used to choose at most three atoms, within 5.5 Å of the defect. On that structure, r²SCAN, the screened hybrid HSE06 and the GGA PBEsol give each one's binding energy as the difference of two total energies (ΔSCF), without and with a whole core hole. Its electron leaves the cell, the valence electrons relax, and the atoms and the other core electrons are held. The hole has no spin, and there is no spin–orbit coupling. Such an energy holds a constant of the PAW file, so only its shift is given, from a reference in the same supercell. Our own code aligns each cell with the perfect one by its far atoms' core levels, and takes out the potential of a charged defect's images, as Kumagai and Oba's point charges (Phys. Rev. B 89, 195205) in the crystal's calculated static permittivity. Bader charges are from critic2, with the smooth valence density summed in the whole density's basins, so they can differ from all-electron ones. The warm-ups start from neutral atoms' density, which in a charged cell draws a harmless warning from VASP's mixer (BRMIX).", "definitions": "A positive shift is to a higher binding energy. It's that between two peaks of one sample, with one Fermi level, in the limit of few defects. A defect that moves the Fermi level also moves all the peaks together, which isn't counted. A charged defect's own potential is counted, with no screening by free carriers or by a nearby defect of the other sign. The initial-state part is from the Kohn–Sham core level in the ground state, and the screening part is the rest, which is negative where the electrons screen the hole better than at the reference. The final state is the one that an SCF with a closed shell reached, and there are no satellites, widths or intensities. Few atoms lie beside a dilute defect, so a shift doesn't show that its peak could be seen. A small v is a vacancy.", "lab_check": "This method missed its lab check, whose mark was a mean miss of 25%. On 36 shifts of a host's atom with one or two known bonds changed, r²SCAN's mean miss was 0.63 eV, or 56% of the measured shifts' mean size (59% in HSE06 and 52% in PBEsol). Of the 34 that were measured at 0.3 eV or more, it gave 33 the right sign and 1 almost no shift, but it gave the smaller shift of Si–H in silicon the wrong sign. All are lines of O, C, Si, Ge or As, so no metal's line was checked, and none was measured at a lone defect in a bulk crystal. They are of the same bond at a surface, at an interface or in a film, where its strain, screening and charge differ. Our shift was too large in 13 of the 14 where our defect was charged (mostly O–H), and too small in 15 of the 22 where it was neutral. On 6 shifts between two forms of a guest, mostly in heavily doped or implanted samples, r²SCAN's mean miss was 2.55 eV (89%), with every sign right. Most of that miss is from two shifts in SiO₂ between forms of opposite charge, which it made about 2.5 times too large.", "known_error": "In our tests in r²SCAN, a cell about twice as large moved 35 shifts at 16 charged defects by a mean 0.02 eV (1.5% of their mean size) and at most 0.08, and 12 shifts at 6 neutral ones by a mean 0.04 eV (6%) and at most 0.15, at a deep defect in silicon. A cutoff of 600 eV with harder PAW files for the light elements moved 20 shifts by a mean 0.01 eV (0.7%). Like atoms' core levels in the perfect cells differ by up to 0.04 eV, and mostly by under 0.01, so a shift of under 0.1 eV means little. Searching 61 defects again, with three times the random moves, found a lower state at 7 of their 183 stable charges (4%).", "notes": ["Any electrons in the empty site are counted in its neighbours' Bader charges, and can be shared out unevenly among like atoms, so only their sum is reliable.", "In our tests on a few gas molecules, the frozen core of this PAW file for S made S 2p shifts about 6% larger than all-electron ΔSCF's in PySCF.", "In our test on one pair of gas molecules, the frozen core of this PAW file for Mo made the Mo 3d shift 7% larger than all-electron ΔSCF's in PySCF."], "lines": [{"line": "Ti 2p", "atom": "Ti1", "which": "the defect's own Ti", "neighbours_in_r²SCAN": "5 S at 2.37 to 2.39 Å", "Bader_charge_in_r²SCAN_e": 1.53, "against": "the line of Ti_Mo(-2) in the same crystal", "shift_eV": {"r²SCAN": 0.07, "HSE06": 0.06, "PBEsol": 0.08}, "agreement_between_methods": "The three methods agree that it's within 0.1 eV of zero. They span 0.02 eV.", "parts_in_r²SCAN_eV": {"initial_state": 0.14, "screening": -0.07}, "alignment_and_images_included_in_r²SCAN_eV": -0.08, "reference_sites_in_r²SCAN": [{"neighbours": "6 S at 2.40 to 2.41 Å", "Bader_charge_e": 1.59}]}, {"line": "S 2p", "atom": "S2", "which": "the S whose bonds the defect changes most, or one of several such, which is on or near a site of its own, 2.4 Å from the nearest part of the defect", "neighbours_in_r²SCAN": "1 Ti at 2.37 Å and 2 Mo at 2.37 Å", "Bader_charge_in_r²SCAN_e": -0.79, "against": "the line of S in the perfect crystal", "shift_eV": {"r²SCAN": -1.35, "HSE06": -1.39, "PBEsol": -1.31}, "agreement_between_methods": "The three methods agree on the sign. They span 0.08 eV, or 6% of their mean size.", "parts_in_r²SCAN_eV": {"initial_state": -1.41, "screening": 0.06}, "alignment_and_images_included_in_r²SCAN_eV": -0.63, "reference_sites_in_r²SCAN": [{"neighbours": "3 Mo at 2.40 Å", "Bader_charge_e": -0.62}]}, {"line": "Mo 3d", "atom": "Mo8", "which": "the Mo whose bonds the defect changes most, or one of several such, which is on or near a site of its own, 2.4 Å from the nearest part of the defect", "neighbours_in_r²SCAN": "5 S at 2.37 to 2.40 Å", "Bader_charge_in_r²SCAN_e": 1.0, "against": "the line of Mo in the perfect crystal", "shift_eV": {"r²SCAN": -1.24, "HSE06": -1.29, "PBEsol": -1.18}, "agreement_between_methods": "The three methods agree on the sign. They span 0.11 eV, or 9% of their mean size.", "parts_in_r²SCAN_eV": {"initial_state": -1.13, "screening": -0.11}, "alignment_and_images_included_in_r²SCAN_eV": -0.61, "reference_sites_in_r²SCAN": [{"neighbours": "6 S at 2.40 Å", "Bader_charge_e": 1.24}]}], "structure_in_r²SCAN": {"shape": "One Ti lies on a 6-fold site of Mo, with 5 S at 2.37 to 2.39 Å. A 3-fold site of S is empty, 2.43 Å from the Ti.", "largest_force_eV_per_Å": 0.02, "triplet_above_the_closed_shell_at_this_structure_and_k_point_eV": 0.73, "nearest_and_most_shifted_atoms": {"columns": "atom, x, y and z (Å from the defect's middle), Bader charge (e), and initial-state shift (eV; Mo 3d, S 2p and Ti 2p) from its own site in the perfect crystal, or for one of the defect's own atoms from its reference", "rows": ["Ti1 -0.785 0.454 -0.806 +1.53 +0.14", "S2 0.772 -0.444 -2.351 -0.79 -1.41", "S3 -2.396 -0.441 -2.319 -0.73 -1.27", "S4 -0.813 2.301 -2.317 -0.73 -1.27", "S5 -0.778 2.241 0.789 -0.76 -1.27", "S6 -2.331 -0.445 0.787 -0.76 -1.27", "Mo7 0.817 -2.234 -0.801 +1.00 -1.13", "Mo8 2.344 0.410 -0.799 +1.00 -1.13", "S9 -0.748 -3.111 0.788 -0.68 -0.79", "S10 2.324 2.205 0.791 -0.68 -0.78", "S11 3.880 -0.476 0.802 -0.67 -0.74", "S12 2.349 -3.125 0.801 -0.67 -0.74", "Mo13 -2.365 -2.281 -0.756 +1.21 -0.90", "Mo14 0.795 3.193 -0.750 +1.21 -0.90", "Mo15 -2.386 3.217 -0.733 +1.21 -0.91", "Mo16 -3.982 0.457 -0.736 +1.22 -0.91"]}, "references": {"Ti_Mo(-2)": "One Ti lies on a 6-fold site of Mo, with 6 S at 2.40 to 2.41 Å."}, "primitive_cell_Å": ["3.1690 0.0000 0.0000", "-1.5845 2.7444 0.0000", "0.0000 0.0000 12.3240"], "supercell_matrix": [[4, 0, 0], [0, -1, -1], [3, 5, 0]], "nearest_image_Å": 12.7}, "run_times": ["r²SCAN relaxation in VASP, with core levels and a triplet's single point, 2 runs (119 to 120 atoms): 471 to 746 s each on 16 vCPUs (AMD EPYC).", "r²SCAN relaxation of the perfect cell in VASP, with core levels (120 atoms): 196 s on 16 vCPUs (AMD EPYC).", "r²SCAN single point in VASP, and its Bader charges in critic2, 3 runs (119 to 120 atoms): 137 to 236 s each on 16 vCPUs (AMD EPYC, Intel Xeon).", "r²SCAN single points without a core hole and with each, in VASP, from a semilocal warm-up, 4 runs (119 to 120 atoms): 333 to 1,077 s each on 16 vCPUs (AMD EPYC, Intel Xeon).", "HSE06 single point without a core hole, in VASP, from a semilocal warm-up, 3 runs (119 to 120 atoms): 731 to 1,398 s each on 16 vCPUs (AMD EPYC).", "HSE06 single point with a core hole, in VASP, from a semilocal warm-up, 6 runs (119 to 120 atoms): 569 to 9,137 s each on 16 vCPUs (AMD EPYC, Intel Xeon).", "PBEsol single points without a core hole and with each, in VASP, from a semilocal warm-up, 4 runs (119 to 120 atoms): 154 to 416 s each on 16 vCPUs (AMD EPYC, Intel Xeon).", "PBEsol single point without a core hole, in VASP, from a semilocal warm-up (120 atoms): 152 s on 16 vCPUs (AMD EPYC)."]}